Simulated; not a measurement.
{"material": "amorphous Nb₀.₈Hf₀.₂O₂.₄ on InAs", "family": "amorphous insulators on silicon, germanium and other cubic channels", "design": {"channel": "InAs", "host": "Nb", "guest": "Hf", "share": 0.2, "nitrogen": 0}, "what": "one cell of amorphous Nb₀.₈Hf₀.₂O₂.₄", "formula": "Hf6Nb24O72", "method": "Quenched from the melt with the learned potential PET-MAD, which also gave the vibrations, and relaxed with its cell in r²SCAN (our DFT code). The gap with vibrations is from one snapshot, so its difference from the gap at rest is noisy. A gap is at Γ. It passes over one filled level for every 20 anions, and up to as many empty ones that are spread over fewer than ten atoms. The number of empty levels that are passed over is 0 in r²SCAN, 0 in HSE06, and in dielectric-dependent PBE0 0 at rest and 1 in the snapshot. So those four gaps may not all end on the same level. With no empty level passed over in each, and the same filled ones, the gaps would be 3.25, 4.26, 5.09 and 4.96 eV. Our DFT code is version 0.2.0, and VASP is version 6.6.1, in our patched build r10. PET-MAD gives forces in two ways, as the gradient of its energy and by a quicker direct prediction, which needn't agree with it. This cell was quenched with the gradient, and the glasses in the method's own check against measurements with the direct forces. The optical permittivity is from r²SCAN in VASP.", "check_against_measurements": {"summary": "This method failed its check, against internal photoemission from one group on 12 channels and photoemission from seven groups on silicon. Between channels, a change in the insulator's conduction edge over the channel's valence edge was 0.68 eV off (root mean square), where 0.5 was allowed and predicting no change gives 0.70. A change of insulator was 0.69 eV off for electrons, against 0.64, and 0.87 for holes, against 0.92. Without silica, both were about twice as far off as predicting no change. Against internal photoemission, the conduction edges of insulators other than silica lay 0.5 eV too low on silicon, on average, and 0.5 eV too high on germanium. Barriers for holes were 0.7 eV too high on average, and Al₂O₃'s and HfO₂'s on silicon 0.9 to 2.3 eV too high. Nine of the alloy channels weren't compared, SiGe among them. The channel's gap, which the barrier for electrons subtracts, is unchecked, as are the density, the permittivity and the bonds.", "properties": {}}, "caveats": ["By our own rule, a cell is partly crystallised if its cations' strongest Bragg peak is over half a perfect crystal's. Glassy ones have 0.15 to 0.4 of it, and some lie between.", "The hybrid's gaps of these glasses can miss those of real films by about 2 eV either way. Silica's is 9.9 eV against a measured 8.9 (Afanas'ev and Stesmans, 2000)."], "quench_ps": 13.8, "partly_crystallised": false, "density_g_cm3": 4.433, "optical_permittivity_zz": 3.895, "gap_ev": {"r2scan": 3.251, "hse06": 4.264, "dielectric_dependent_pbe0": 5.089, "dielectric_dependent_pbe0_with_vibrations": 5.192}, "cations": {"Hf": {"anions_around": 5.333, "median_bond_angstrom": 2.038}, "Nb": {"anions_around": 5.292, "median_bond_angstrom": 1.929}}, "largest_force_left_ev_angstrom": 0.052, "structure_from_learned_potential": {"lattice_angstrom": [[11.874, 0.0, 0.0], [0.0, 11.874, 0.0], [0.0, 0.0, 11.874]], "sites_fractional": [["Hf", 0.5081, 0.1291, 0.4029], ["Nb", 0.0242, 0.2462, 0.4232], ["O", 0.4777, 0.2211, 0.7301], ["O", 0.9838, 0.9025, 0.5256], ["Nb", 0.8767, 0.4436, 0.0479], ["O", 0.9918, 0.3495, 0.6723], ["O", 0.2895, 0.6244, 0.8693], ["Nb", 0.0777, 0.5166, 0.3296], ["O", 0.0739, 0.9273, 0.3112], ["O", 0.2562, 0.4758, 0.0342], ["Hf", 0.9658, 0.1588, 0.9873], ["O", 0.0685, 0.0432, 0.9053], ["O", 0.2161, 0.7642, 0.3913], ["O", 0.8727, 0.6326, 0.0299], ["Nb", 0.8558, 0.3585, 0.7455], ["Nb", 0.0476, 0.8485, 0.6568], ["O", 0.0477, 0.4564, 0.0148], ["O", 0.946, 0.8106, 0.7661], ["O", 0.8233, 0.8302, 0.947], ["O", 0.9054, 0.2114, 0.8362], ["Nb", 0.4328, 0.5749, 0.8186], ["O", 0.1291, 0.3856, 0.2424], ["O", 0.6324, 0.0451, 0.804], ["O", 0.6652, 0.1052, 0.4783], ["O", 0.4349, 0.0408, 0.1455], ["O", 0.2397, 0.8918, 0.9315], ["O", 0.3471, 0.8029, 0.5743], ["O", 0.4217, 0.5965, 0.1271], ["Hf", 0.4779, 0.1018, 0.8383], ["O", 0.1118, 0.2392, 0.0171], ["Nb", 0.8392, 0.9382, 0.0663], ["Nb", 0.8817, 0.6696, 0.1944], ["O", 0.7393, 0.2425, 0.7186], ["Nb", 0.7772, 0.1017, 0.7852], ["Nb", 0.3227, 0.9323, 0.0575], ["O", 0.8247, 0.0491, 0.9356], ["O", 0.3109, 0.2623, 0.1332], ["O", 0.8876, 0.2922, 0.0718], ["O", 0.3652, 0.0021, 0.7453], ["Nb", 0.5525, 0.9145, 0.1829], ["Nb", 0.2727, 0.648, 0.1217], ["O", 0.2142, 0.9817, 0.4742], ["O", 0.5009, 0.3638, 0.0773], ["O", 0.6663, 0.6496, 0.4923], ["Nb", 0.5571, 0.5012, 0.0936], ["O", 0.1663, 0.9443, 0.7025], ["O", 0.4842, 0.2664, 0.4956], ["O", 0.5341, 0.1681, 0.9841], ["O", 0.9903, 0.3997, 0.41], ["O", 0.5422, 0.2089, 0.2506], ["Nb", 0.2086, 0.0346, 0.8441], ["O", 0.939, 0.5145, 0.204], ["Nb", 0.1419, 0.5501, 0.9092], ["Nb", 0.3249, 0.9535, 0.5911], ["O", 0.0148, 0.6169, 0.8412], ["O", 0.2027, 0.1767, 0.7683], ["Nb", 0.1825, 0.352, 0.097], ["O", 0.7851, 0.465, 0.6586], ["O", 0.7651, 0.6549, 0.778], ["Nb", 0.0736, 0.8096, 0.4046], ["O", 0.9968, 0.679, 0.3319], ["O", 0.1686, 0.4302, 0.8092], ["O", 0.5455, 0.9811, 0.3196], ["O", 0.9387, 0.048, 0.1142], ["O", 0.4422, 0.024, 0.5273], ["O", 0.5322, 0.6535, 0.7248], ["O", 0.2941, 0.8013, 0.1516], ["Hf", 0.5817, 0.6462, 0.349], ["O", 0.5482, 0.7714, 0.2408], ["Nb", 0.4603, 0.2017, 0.12], ["O", 0.4288, 0.4282, 0.7846], ["O", 0.1484, 0.6693, 0.0262], ["O", 0.2239, 0.0106, 0.167], ["O", 0.194, 0.5907, 0.2413], ["O", 0.6983, 0.9557, 0.1326], ["O", 0.1692, 0.5466, 0.4514], ["O", 0.1191, 0.227, 0.5374], ["O", 0.56, 0.4558, 0.6039], ["O", 0.3389, 0.1184, 0.3446], ["O", 0.1002, 0.1693, 0.307], ["Nb", 0.875, 0.6995, 0.8708], ["Hf", 0.1619, 0.3147, 0.6889], ["Hf", 0.6611, 0.5834, 0.6412], ["O", 0.9092, 0.8227, 0.155], ["O", 0.8567, 0.4366, 0.8854], ["O", 0.7222, 0.4735, 0.0758], ["O", 0.424, 0.6286, 0.4213], ["O", 0.5342, 0.5675, 0.9445], ["O", 0.7904, 0.9181, 0.4072], ["O", 0.828, 0.0181, 0.6622], ["Nb", 0.4542, 0.3418, 0.6292], ["Nb", 0.2978, 0.6525, 0.5096], ["O", 0.3315, 0.0799, 0.9459], ["O", 0.7493, 0.6707, 0.2604], ["Nb", 0.2047, 0.0498, 0.3171], ["O", 0.2991, 0.3573, 0.6059], ["Nb", 0.7993, 0.0332, 0.4951], ["O", 0.9007, 0.1537, 0.4466], ["O", 0.5828, 0.5144, 0.2532], ["O", 0.4706, 0.8752, 0.0379], ["O", 0.3262, 0.5877, 0.6396], ["O", 0.1126, 0.7332, 0.5802]]}, "structure_after_r2scan": {"lattice_angstrom": [[11.744, -0.012, -0.244], [-0.012, 12.496, -0.025], [-0.244, -0.025, 11.372]], "sites_fractional": [["Hf", 0.5347, 0.1092, 0.4075], ["Nb", 0.0417, 0.2877, 0.3833], ["O", 0.4827, 0.23, 0.7381], ["O", 0.9311, 0.0235, 0.5222], ["Nb", 0.8595, 0.4211, 0.0582], ["O", 0.9859, 0.3294, 0.7018], ["O", 0.2961, 0.6078, 0.9245], ["Nb", 0.0892, 0.5352, 0.3383], ["O", 0.0891, 0.9531, 0.3282], ["O", 0.231, 0.4442, 0.0467], ["Hf", 0.9602, 0.1539, 0.0189], ["O", 0.0657, 0.0677, 0.9082], ["O", 0.1887, 0.7611, 0.4], ["O", 0.8552, 0.6435, 0.0216], ["Nb", 0.8393, 0.335, 0.7514], ["Nb", 0.9819, 0.9208, 0.6479], ["O", 0.0111, 0.4416, 0.9863], ["O", 0.9557, 0.8084, 0.7488], ["O", 0.8967, 0.8407, 0.9687], ["O", 0.8834, 0.2059, 0.8696], ["Nb", 0.4237, 0.5605, 0.8243], ["O", 0.1327, 0.3858, 0.2703], ["O", 0.6243, 0.0404, 0.809], ["O", 0.7021, 0.1048, 0.4628], ["O", 0.4536, 0.0247, 0.132], ["O", 0.2326, 0.905, 0.9083], ["O", 0.3218, 0.8117, 0.5837], ["O", 0.4132, 0.5813, 0.1417], ["Hf", 0.476, 0.1092, 0.8378], ["O", 0.1032, 0.245, 0.0341], ["Nb", 0.8675, 0.9273, 0.0965], ["Nb", 0.8745, 0.6562, 0.1887], ["O", 0.7437, 0.2138, 0.7086], ["Nb", 0.7748, 0.0911, 0.8125], ["Nb", 0.3273, 0.9266, 0.0417], ["O", 0.8141, 0.0489, 0.9798], ["O", 0.3211, 0.2365, 0.1463], ["O", 0.8838, 0.283, 0.1051], ["O", 0.356, 0.0196, 0.733], ["Nb", 0.5652, 0.8965, 0.1742], ["Nb", 0.2747, 0.6428, 0.0983], ["O", 0.2363, 0.0212, 0.4788], ["O", 0.4948, 0.3482, 0.1052], ["O", 0.6705, 0.6471, 0.5051], ["Nb", 0.5481, 0.4813, 0.1146], ["O", 0.126, 0.9706, 0.6924], ["O", 0.4948, 0.2412, 0.4993], ["O", 0.544, 0.1746, 0.9858], ["O", 0.9953, 0.4265, 0.4189], ["O", 0.5727, 0.1893, 0.2536], ["Nb", 0.1964, 0.0485, 0.8354], ["O", 0.9353, 0.5118, 0.1929], ["Nb", 0.1172, 0.527, 0.9164], ["Nb", 0.3406, 0.959, 0.5815], ["O", 0.0015, 0.6051, 0.825], ["O", 0.2063, 0.19, 0.7689], ["Nb", 0.1963, 0.3252, 0.1283], ["O", 0.7768, 0.4474, 0.6662], ["O", 0.7711, 0.6645, 0.7741], ["Nb", 0.0506, 0.8154, 0.363], ["O", 0.9879, 0.6562, 0.337], ["O", 0.1761, 0.4438, 0.7928], ["O", 0.5855, 0.9771, 0.3063], ["O", 0.9824, 0.028, 0.1252], ["O", 0.4755, 0.9933, 0.5212], ["O", 0.5392, 0.6293, 0.7453], ["O", 0.2874, 0.7889, 0.1211], ["Hf", 0.5826, 0.647, 0.3546], ["O", 0.5341, 0.7705, 0.2508], ["Nb", 0.4734, 0.1815, 0.1285], ["O", 0.42, 0.4248, 0.7797], ["O", 0.1173, 0.6415, 0.0279], ["O", 0.2373, 0.9953, 0.1628], ["O", 0.1943, 0.5873, 0.2341], ["O", 0.7074, 0.8878, 0.1083], ["O", 0.1797, 0.5608, 0.4723], ["O", 0.1048, 0.2489, 0.5219], ["O", 0.5513, 0.4519, 0.5938], ["O", 0.3685, 0.1043, 0.3294], ["O", 0.1341, 0.1874, 0.2817], ["Nb", 0.892, 0.7066, 0.8635], ["Hf", 0.1607, 0.3191, 0.6846], ["Hf", 0.6632, 0.5698, 0.6506], ["O", 0.9403, 0.8045, 0.2025], ["O", 0.8086, 0.404, 0.8977], ["O", 0.714, 0.4635, 0.1026], ["O", 0.4267, 0.644, 0.4391], ["O", 0.5246, 0.5416, 0.9609], ["O", 0.8303, 0.9859, 0.2767], ["O", 0.8603, 0.998, 0.7295], ["Nb", 0.4561, 0.3356, 0.6192], ["Nb", 0.3007, 0.6659, 0.5233], ["O", 0.3325, 0.0782, 0.9444], ["O", 0.741, 0.6645, 0.2579], ["Nb", 0.2185, 0.0615, 0.307], ["O", 0.3001, 0.3517, 0.5905], ["Nb", 0.8393, 0.0768, 0.4001], ["O", 0.9051, 0.2108, 0.3582], ["O", 0.5738, 0.5087, 0.2805], ["O", 0.4684, 0.8626, 0.0213], ["O", 0.3234, 0.6097, 0.6673], ["O", 0.9911, 0.8262, 0.5131]]}, "run_times": ["r²SCAN and HSE06 on the channel's crystal in our DFT code (8 atoms): 52 s on 16 vCPUs (AMD EPYC).", "melt and quench of the insulator on the channel with PET-MAD, 10 runs (253 atoms): 1,070 to 1,550 s each on 16 vCPUs (AMD EPYC).", "r²SCAN relaxation of the stack in our DFT code, 10 runs (253 atoms): 475 to 1,030 s each on 16 vCPUs (AMD EPYC, Intel Xeon).", "melt, quench and vibrations of the glass with PET-MAD, on its energy's gradient, 6 runs (102 atoms): 3,603 to 4,443 s each on 4 vCPUs (AMD EPYC).", "r²SCAN relaxation of the glass in our DFT code, 6 runs (102 atoms): 138 to 469 s each on 16 vCPUs (AMD EPYC, Intel Xeon).", "levels of the glass in our DFT code, once with HSE06 and twice with dielectric-dependent PBE0, 6 runs (102 atoms): 282 to 791 s each on 16 vCPUs (AMD EPYC, Intel Xeon)."]}